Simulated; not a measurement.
{"formula": "La4Ni3O10", "space_group": "Cmce", "property": "band gap", "method": {"name": "HSE06, without phonons or spin–orbit coupling", "program": "dft", "known_error": "In our tests HSE06 and r²SCAN disagreed on which magnets are half-metals, as on Co₂MnSi and Co₂FeSi, and we have no test of one spin's gap against measurement."}, "notes": ["Those differ slightly, which adds to the error of any difference between the runs, and can by itself fail a check.", "HSE06 exaggerates a metal's splitting of the spins, and can make a half-metal of one that really has no such gap, or no moments.", "The calculation keeps the crystal's symmetry, so it could miss a gap that needs orbitals or charges to order, or atoms to pair.", "The remaining notes are on the crystal's structure and ground state.", "r²SCAN+U can choose the wrong magnetic order, or give one to a crystal that really has none."], "caution": "Some of these results are doubtful; see the notes after them.", "values": {"band_gap_eV": 0.0, "gap_of_one_spin_eV": 3.66, "sizes_of_the_largest_moments_within_atomic_spheres_μB": {"Ni": 1.44}}, "structure": {"cell": {"a": 5.423, "b": 27.914, "c": 5.519}, "sites": [["La", "8f", 0, 0.0678, 0.4983], ["La", "8f", 0, 0.1989, 0.4891], ["Ni", "4a", 0, 0, 0], ["Ni", "8f", 0, 0.1388, 0.9979], ["O", "8e", 0.25, 0.0101, 0.25], ["O", "8e", 0.25, 0.1323, 0.25], ["O", "8e", 0.25, 0.3533, 0.25], ["O", "8f", 0, 0.0675, 0.9359], ["O", "8f", 0, 0.2165, 0.0443]], "relaxed_in": "r²SCAN+U (U = 2.4 eV on Ni)", "starting_structure": "a measured one from the Crystallography Open Database"}, "ground_state": {"method": "r²SCAN+U", "program": "dft", "energy_above_hull_meV_per_atom": 0, "band_gap_eV": 0.0, "magnetic_order": "ferromagnetic", "kind_of_order_is_decided_in_this_method": false}, "notes_on_the_results": {"notes": ["It is a half-metal in HSE06: the minority spin has a gap of 3.66 eV, with the Fermi level about 1.4 eV above the gap's lower edge.", "HSE06's state is the lower of two that were found with the d or f orbitals filled differently, by 8 meV per atom.", "In r²SCAN+U it is a half-metal too.", "The remaining notes are on the crystal's structure and ground state.", "The magnetic order is undecided, since the lowest states are too close to rank with confidence.", "The crystal comes out as a metal with its U, which suits insulators: a U favours moments, and an order of charges or orbitals that would open a gap can be missed."]}, "run_times": {"this_property": ["HSE06 single point with band energies, 2 runs (34 atoms, 60 k-points, bands at 10 k-points, spin-polarised): 27 to 34 min each on 32 vCPUs (AMD EPYC).", "PBEsol+U single point, 4 runs (34 atoms, 9 k-points, spin-polarised): 15 to 24 s each on 4 vCPUs (AMD EPYC), summing to 78 s.", "PBEsol+U search for the lowest filling of the orbitals (34 atoms, 9 k-points, spin-polarised, light settings): 5.4 min on 4 vCPUs (AMD EPYC).", "PBEsol+U single point, 2 runs (34 atoms, 9 k-points, spin-polarised): 31 to 33 s each on 4 vCPUs (AMD EPYC).", "Together these used 33 vCPU-hours."]}}